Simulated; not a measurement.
{"formula": "HoCr6Ge6", "space_group": "Amm2", "property": "phonon-limited electrical resistivity", "method": {"name": "An attempt at harmonic phonons and their coupling to each spin's electrons by linear response in PBEsol, without spin–orbit coupling", "program": "our DFT code", "known_error": "It leaves out magnons and disorder of the spins, and in our tests it gave 0.24 to 0.79 times the measured resistivities of seven magnets that are ordered at 300 K, and Fe's current a polarisation of 21%, against 77% measured in a film (arXiv:2412.20531), but no crystal in those tests has 4f moments."}, "notes": ["It's in PBEsol since we don't run r²SCAN's linear response on magnets.", "The remaining notes are on the crystal's structure and ground state.", "Ho is calculated as trivalent, with its 4f electrons held in the core, so their moment and levels are left out. Its PAW file is pslibrary's, regenerated with an added f projector that was set by agreement with VASP.", "r²SCAN puts the magnetic metals Cr, Fe and Co too low in energy beside many of their compounds, so one that has been made can seem unstable, most of all where that element is among its competing phases.", "r²SCAN can give a metal moments that are too large, or that the real one lacks, and can choose the wrong order.", "r²SCAN's large moments on Cr made several metals' volumes over 5% too large in our tests."], "caution": "The crystal's structure or ground state is in some doubt; see the notes after the results.", "values": {"resistivity_300K_microohm_cm": null}, "structure": {"cell": {"a": 8.276, "b": 9.348, "c": 5.276}, "sites": [["Ho", "2a", 0, 0, 0], ["Cr", "4c", 0.2527, 0, 0.4789], ["Cr", "8f", 0.2505, 0.2437, 0.2613], ["Ge", "4c", 0.3466, 0, 0.9792], ["Ge", "4d", 0, 0.1619, 0.5073], ["Ge", "4e", 0.5, 0.1646, 0.5137]], "relaxed_in": "r²SCAN", "starting_structure": "a calculated one from the Materials Project"}, "ground_state": {"method": "r²SCAN", "program": "our DFT code", "energy_above_hull_meV_per_atom": 9, "magnetic_order_without_4f_moments": "antiferromagnetic"}, "notes_on_the_results": {"notes": ["No value is given. PBEsol loses its moments, so the response would be of another state than the ground state's. Either state may be the real one.", "The remaining notes are on the crystal's structure and ground state.", "The crystal's relaxation began in space group P6/mmm with 13 atoms in the primitive cell, and didn't keep that symmetry.", "A non-collinear magnetic order, of which none was calculated, is likely to be lower."]}, "run_times": {"this_property": ["Our DFT code, PBEsol single point (26 atoms, 24 k-points, spin-polarised): 2.4 min on 4 vCPUs (Intel Xeon).", "Our DFT code, PBEsol single point (26 atoms, 250 k-points, spin-polarised): 7.7 min on 16 vCPUs (Intel Xeon).", "Our DFT code, PBEsol relaxation, 3 runs (26 atoms): from 41 s (250 k-points, 2 steps) to 14 min (90 k-points, spin-polarised, 8 steps) on 16 vCPUs, summing to 18 min.", "Together these used 7.1 vCPU-hours."]}}